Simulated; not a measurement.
{"step": "CH3NH* → CH3* + NH*", "face": "γ-TiAl(110)", "about": "Part of a network of reactions for the thermal atomic layer deposition of TiAl on itself. The slab was cut from the crystal at rev-vdW-DF2's lattice (a = 2.808, c = 4.064 Å), and is 8.4 Å thick, with its lowest 57% of atoms held and Al outermost. Its indices are those of the usual four-atom cell, whose a is √2 times that one. In rev-vdW-DF2 it had the lowest surface energy, by only 1 to 3%, of 8 endings of 5 low-index faces that aren't polar, each in its smallest cell, at chemical potentials midway between those of the film's equilibria with its two neighbouring solids. In rev-vdW-DF2's tests of this slab with Cl, CO and an adatom, a finer k-mesh than the energies' moved an energy of adsorption by up to 0.02 eV (1.3%), a wider cell (where the site was the same) by 0.02 eV (1.4%), and more held layers by 0.09 eV (6.0%), where the percentages are of those energies' mean size. The film is taken to be this form of the crystal, though it may grow in another, or be amorphous. The clean slab has no moment in rev-vdW-DF2, but r²SCAN+rVV10 has a magnetic state that is 5 meV an atom lower, which isn't used.", "method": "Plane-wave PAW DFT in our DFT code. rev-vdW-DF2 made the structures and vibrations, from starts that learned potentials proposed, and r²SCAN+rVV10, optB88-vdW and RPBE are single points on those structures. optB88-vdW is close kin to rev-vdW-DF2, so their agreement shows little, and RPBE has no dispersion, so it binds large fragments too weakly. A star marks what is adsorbed. Each fragment is alone in its cell on a clean face, where a film that grows is crowded and rough. Energies are electronic, with no zero-point energy unless they say so. The slab is Al48Ti36, with its lowest 48 atoms held, in a cell of 1.37 nm² by 25 Å, with a dipole correction. Its k-mesh is 2×2 shifted for structures and 3×3 for energies, which are extrapolated from a Gaussian smearing of 0.2 eV. Each energy had a search for lower electronic states. rev-vdW-DF2's also tested for a magnet, and the other methods have spin only where it found one. Wavenumbers are with the slab held still, so by the reduced mass the stretch of a bond to one of its atoms is too low, by up to about half where that atom is much the lighter. Reactants and products are each at their lowest found, and apart, from runs that aren't among those timed here. Atoms count as bonded within 1.22 times the sum of their covalent radii plus 0.1 Å, and hollows of different stacking aren't told apart.", "search": "The learned potential PET-MAD began 18 scans and 40 guesses with the bonds half made, and refined the lowest, which it also tried at 24 other places. Another learned potential climbed from 32 copies of the lowest tops. DFT tried 3 of the lowest paths, and a lower one may exist. Moves between sites and conformers are taken to be faster than the step. One calculator jumped between all these structures, which is the likely cause of any warning on its trajectory's energy.", "known_errors": ["Against 15 barriers of small molecules on Ru, Rh, Ir and NiAl, derived from measurements (three are those of functionals that match molecular beams, one of them RPBE), the mean absolute error was 0.41 eV (46% of the mean size) in rev-vdW-DF2, 0.50 (55%) in r²SCAN+rVV10, 0.35 (39%) in optB88-vdW and 0.16 (18%) in RPBE. On average rev-vdW-DF2 put the 7 from the gas 0.56 eV (77%) too low, the 5 splittings on the surface 0.29 eV (31%) too low and the 3 recombinations 0.28 eV (22%) too high. In rev-vdW-DF2, 29 differences between them of over 0.2 eV (0.87 on average) were 58% off, and 86% had the right sign. So rev-vdW-DF2 missed our pass mark (0.2 eV and 25%, with differences under 50% off and 85% right in sign). RPBE met it. Trends between faces are barely tested. No measured case had a halogen, a precursor or a large ligand, or was on Mo or a silicide.", "A random 162 steps were searched again on PET-MAD alone, about three times as hard and from another seed. In rev-vdW-DF2 its top was over 0.1 eV lower (about 14% of a typical barrier) in 24, and that much higher in 11. Only 10 of the lower ones were converged saddles that lead to the products, and those were at most 0.5 eV lower.", "As a test of the program alone, VASP made r²SCAN+rVV10 single points on the same structures for 1099 steps of smaller fragments without spin. Its barriers differed from our DFT code's by a mean 0.004 eV (0.6% of their mean size), and by at most 0.03."], "outcome": "The top is a saddle that was converged on DFT's forces, with a negative curvature along its mode. DFT relaxations from its two sides gave the structures before and after it. Those could stop at 0.05 eV/Å, so either may be a shelf and no true minimum.", "top_above_the_reactants_eV": {"rev-vdW-DF2": 1.72, "r²SCAN+rVV10": 1.81, "optB88-vdW": 1.69, "RPBE": 1.82, "range": "0.13 eV, 7% of their mean size (0.12 eV without RPBE)"}, "reaction_energy_eV": {"rev-vdW-DF2": -0.43, "r²SCAN+rVV10": -0.45, "optB88-vdW": -0.5, "RPBE": -0.33, "range": "0.17 eV, 40% of their mean size (0.07 eV without RPBE)", "signs": "agree"}, "rates": {"about": "By transition-state theory, at kT/h over the highest in free energy of the top and the two sides, with no tunnelling, diffusion or count of equivalent paths. Where two fragments meet, a constant is per site, and is to be multiplied by both coverages. The adsorbate's atoms vibrate harmonically on a rigid slab, with imaginary modes and those under 50 cm⁻¹ raised to that, which understates the entropy of what is loosely bound.", "°C": [200, 300, 400], "forward": {"rev-vdW-DF2_zero_point_change_to_the_top_eV": -0.14, "rev-vdW-DF2_prefactor_over_the_top_at_300_°C_per_s": "2.2e+13", "log10_rate_constant_per_s": {"rev-vdW-DF2": [-3.5, -0.5, 1.7], "r²SCAN+rVV10": [-4.5, -1.3, 1.0], "optB88-vdW": [-3.2, -0.3, 1.9], "RPBE": [-4.6, -1.4, 0.9], "range": [1.4, 1.1, 1.0], "range_without_RPBE": [1.3, 1.0, 0.9]}}, "backward": {"rev-vdW-DF2_zero_point_change_to_the_top_eV": 0.02, "rev-vdW-DF2_prefactor_over_the_top_at_300_°C_per_s": "2.3e+12", "log10_rate_constant_per_s": {"rev-vdW-DF2": [-10.7, -6.7, -3.8], "r²SCAN+rVV10": [-11.9, -7.6, -4.7], "optB88-vdW": [-11.1, -7.0, -4.1], "RPBE": [-10.7, -6.7, -3.9], "range": [1.2, 0.9, 0.9], "range_without_RPBE": [1.2, 0.9, 0.9]}}}, "in_rev-vdW-DF2": {"apart": {"CH3NH*": "N to 2 Al", "CH3*": "C to 1 Al", "NH*": "N to 2 Al and 2 Ti"}, "along_the_path": {"before": {"eV_against_the_top_on_the_structures_mesh": -1.71, "parting_C1–N5_Å": 1.49, "bonded": "N to 2 Al"}, "top": {"eV_against_the_top_on_the_structures_mesh": 0.0, "parting_C1–N5_Å": 2.05, "bonded": "C to 1 Al; N to 2 Al and 1 Ti"}, "after": {"eV_against_the_top_on_the_structures_mesh": -2.08, "parting_C1–N5_Å": 3.1, "bonded": "C to 1 Al; N to 2 Al and 1 Ti"}}, "at_the_top": {"bonds_to_the_slab_Å": {"C1–Al(s)": [2.36], "N5–Al(s)": [1.88, 1.97], "N5–Ti(s)": [2.38]}, "own_bonds_Å": {"C1–H2": 1.1, "C1–H3": 1.09, "C1–H4": 1.1, "N5–H6": 1.02}, "bader_charge_e": -1.33, "bader_charges_e": {"C1": -0.2, "H2": 0.05, "H3": 0.05, "H4": 0.04, "N5": -1.64, "H6": 0.37}, "work_function_eV": {"clean": 4.29, "with_it": 3.94}, "d_band_centre_of_the_bonded_atoms_when_clean_eV": 1.13, "largest_move_of_a_slab_atom_Å": 0.24, "wavenumbers_cm-1": "565i 64 109 163 237 410 484 650 719 728 909 1065 1361 1394 2960 3091 3111 3357", "structure_Å": "C1 0.00 0.00 2.35; H2 -1.08 -0.12 2.19; H3 0.24 0.82 3.02; H4 0.53 -0.92 2.60; N5 0.92 1.07 0.85; H6 1.77 1.16 1.41; Al(s) 0.17 -0.57 0.06; Ti(s) 2.14 0.93 -1.19; Al(s) 0.04 2.52 0.05"}}, "run_times": ["a search for a fragment's poses with the learned potential PET-MAD (90 atoms): 152 s on 16 vCPUs (AMD EPYC).", "a search for a step's saddles with the learned potential PET-MAD (90 atoms): 1,024 s on 16 vCPUs (AMD EPYC).", "rev-vdW-DF2 search for a saddle and its ends in our DFT code, with the learned potential PET-MAD choosing the steps, 2 runs (90 atoms): 597 to 610 s each on 16 vCPUs (AMD EPYC, Intel Xeon).", "rev-vdW-DF2 relaxation of a slab in our DFT code (84 atoms): 24 s on 16 vCPUs (AMD EPYC).", "rev-vdW-DF2 single point on a slab in our DFT code, with a search for lower electronic states, 3 runs (84 to 90 atoms): 22 to 260 s each on 16 vCPUs (AMD EPYC).", "r²SCAN+rVV10 single point on a slab in our DFT code, with a search for lower electronic states, 2 runs (84 to 90 atoms): 85 to 625 s each on 16 vCPUs (AMD EPYC, Intel Xeon).", "optB88-vdW single point on a slab in our DFT code, with a search for lower electronic states, 2 runs (84 to 90 atoms): 35 to 45 s each on 16 vCPUs (AMD EPYC).", "RPBE single point on a slab in our DFT code, with a search for lower electronic states, 2 runs (84 to 90 atoms): 26 to 34 s each on 16 vCPUs (AMD EPYC).", "searches for saddles and their ends with a learned potential, and not DFT (90 atoms): 21 s on one shared H100.", "rev-vdW-DF2 force constants of an adsorbate by finite differences in our DFT code (90 atoms): 639 s on 16 vCPUs (Intel Xeon)."]}